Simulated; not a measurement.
{"formula": "Y2SeI2", "space_group": "R-3m", "property": "band gap", "method": {"name": "HSE06, without phonons or spin–orbit coupling, but for the values that name the coupling", "program": "dft", "known_error": "In our tests HSE06 closed several narrow gaps, of up to 0.3 eV, and an optical one of 0.75 eV. A zero can also be false where the real crystal has a lower symmetry."}, "notes": ["The calculation keeps the crystal's symmetry, so it could miss a gap that needs orbitals or charges to order, or atoms to pair."], "structure": {"cell": {"a": 4.163, "c": 31.22}, "sites": [["Y", "6c", 0, 0, 0.3805], ["Se", "3a", 0, 0, 0], ["I", "6c", 0, 0, 0.222]], "relaxed_in": "r²SCAN+rVV10", "starting_structure": "a calculated one, made by putting other elements into a structure from the Materials Project or the Crystallography Open Database and relaxing it with the learned potential PET-OMat"}, "values": {"band_gap_eV": 0.0, "band_gap_with_spin_orbit_eV": 0.0}, "ground_state": {"method": "r²SCAN+rVV10", "program": "dft", "energy_above_hull_meV_per_atom": 0, "band_gap_eV": 0.0, "band_gap_with_spin_orbit_eV": 0.0, "magnetic_order": "none"}, "notes_on_the_results": {"notes": ["When HSE06 is made self-consistent with spin–orbit coupling, there is still no gap."]}, "run_times": {"this_property": ["HSE06 single point with band energies (5 atoms, 100 k-points, bands at 6 k-points): 27 s on 16 vCPUs (Intel Xeon).", "r²SCAN+SOC single point with band energies (5 atoms, 242 k-points, with a search for the band edges over many further k-points): 14 s on 16 vCPUs (Intel Xeon).", "HSE06+SOC single point with band energies (5 atoms, 100 k-points, bands at 3 k-points): 4.2 min on 16 vCPUs (Intel Xeon).", "r²SCAN single point, 2 runs (5 atoms): 9 s (100 k-points) and 17 s (722 k-points) on 4 vCPUs (Intel Xeon).", "r²SCAN single point with band energies (5 atoms, 392 k-points, bands at 180 k-points): 28 s on 4 vCPUs (Intel Xeon).", "Together these used 81 vCPU-minutes."]}}